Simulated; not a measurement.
{"fragment": "SiH", "formula": "SiH", "face": "Pt(111)", "about": "Part of a network of reactions for the thermal atomic layer deposition of Pt on itself. The slab was cut from the crystal at rev-vdW-DF2's lattice (a = 3.954 Å), and is 6.8 Å thick, with its lowest 50% of atoms held. In rev-vdW-DF2's tests of this slab with Cl, CO and an adatom, a finer k-mesh than the energies' moved an energy of adsorption by up to 0.02 eV (1.5%), a wider cell (where the site was the same) by 0.03 eV (1.7%), and more held layers by 0.04 eV (2.7%), where the percentages are of those energies' mean size.", "method": "Plane-wave PAW DFT. rev-vdW-DF2 made the structures and vibrations, from starts that learned potentials proposed, and r²SCAN+rVV10, optB88-vdW and RPBE are single points on those structures. optB88-vdW is close kin to rev-vdW-DF2, so their agreement shows little, and RPBE has no dispersion, so it binds large fragments too weakly. A star marks what is adsorbed. Each fragment is alone in its cell on a clean face, where a film that grows is crowded and rough. Energies are electronic, with no zero-point energy unless they say so. The slab is Pt76, with its lowest 38 atoms held, in a cell of 1.29 nm² by 22.5 Å, with a dipole correction. Its k-mesh is 2×2 shifted for structures and 3×3 shifted for energies, which are extrapolated from a Gaussian smearing of 0.2 eV. Each energy had a search for lower electronic states. rev-vdW-DF2's also tested for a magnet, and the other methods have spin only where it found one. Free molecules and solids were relaxed in rev-vdW-DF2 too, in cells and meshes of their own, and each method has one cutoff for them and the slab. Atoms count as bonded within 1.22 times the sum of their covalent radii plus 0.1 Å, and hollows of different stacking aren't told apart. Wavenumbers are with the slab held still, so by the reduced mass the stretch of a bond to one of its atoms is too low, by up to about half where that atom is much the lighter.", "search": "The learned potential PET-MAD relaxed 32 starts, which were made by docking it at random sites. It then tried 16 changes to the lowest. Another learned potential relaxed 48 more starts. DFT relaxed 2 of the proposed structures.", "known_errors": ["Against 9 binding energies of H, O and small molecules on Ru, Rh and Ir, derived from measurements, the mean absolute error was 0.33 eV (29% of the mean size) in rev-vdW-DF2, 0.49 (43%) in r²SCAN+rVV10, 0.33 (29%) in optB88-vdW and 0.29 (25%) in RPBE. In rev-vdW-DF2, all of them were too strong. RPBE's error is mostly that of NH₃ and two alkanes, which it binds too weakly or not at all. In rev-vdW-DF2, 7 differences between them of over 0.2 eV (0.61 on average) were 25% off, and 100% had the right sign. So rev-vdW-DF2 missed our pass mark (0.2 eV and 25%, with differences under 50% off and 85% right in sign). Trends between faces are barely tested. No measured case had a halogen, a precursor or a large ligand, or was on Mo or a compound.", "A random 75 early fragments were searched again, about three times as hard and from another seed. In rev-vdW-DF2 that found a state over 0.1 eV lower (3% of a mean formation energy) in 6 of them, by at most 0.8 eV. The larger ones among them had had about 50 to 65 starts on PET-MAD, where later ones have 112."], "first_starts_that_became_something_else_on_PET-MAD": {"H* + Si*": 16}, "formation_energy_eV": {"reaction": "SiH4(g) → SiH* + 1.5 H2(g)", "rev-vdW-DF2": -2.29, "r²SCAN+rVV10": -2.57, "optB88-vdW": -2.17, "RPBE": -1.81, "range": "0.76 eV, 34% of their mean size (0.40 eV without RPBE)", "signs": "agree"}, "in_rev-vdW-DF2": {"bonded": "Si to 3 Pt", "bonds_to_the_slab_Å": {"Si1–Pt(s)": [2.3, 2.3, 2.3]}, "own_bonds_Å": {"Si1–H2": 1.49}, "bader_charge_e": 1.43, "bader_charges_e": {"Si1": 2.02, "H2": -0.59}, "work_function_eV": {"clean": 5.95, "with_it": 5.63}, "d_band_centre_of_the_bonded_atoms_when_clean_eV": -2.18, "largest_move_of_a_slab_atom_Å": 0.15, "wavenumbers_cm-1": "254 256 396 510 513 2134", "structure_Å": "Si1 0.00 0.00 1.64; H2 0.00 0.00 3.14; Pt(s) -0.68 -1.58 0.12; Pt(s) -1.02 1.37 0.11; Pt(s) 1.70 0.19 0.11"}, "run_times": ["a search for a fragment's poses with the learned potential PET-MAD (78 atoms): 85 s on 16 vCPUs (Intel Xeon).", "relaxations with a learned potential, and not DFT (78 atoms): 5 s on one shared H100.", "rev-vdW-DF2 relaxation of a slab, 3 runs (76 to 78 atoms): 75 to 92 s each on 16 vCPUs (Intel Xeon).", "rev-vdW-DF2 single point on a slab, with a search for lower electronic states, 3 runs (76 to 78 atoms): 46 to 847 s each on 16 vCPUs (AMD EPYC, Intel Xeon).", "r²SCAN+rVV10 single point on a slab, with a search for lower electronic states, 2 runs (76 to 78 atoms): 208 to 598 s each on 16 vCPUs (AMD EPYC, Intel Xeon).", "optB88-vdW single point on a slab, with a search for lower electronic states, 2 runs (76 to 78 atoms): 71 to 115 s each on 16 vCPUs (AMD EPYC, Intel Xeon).", "RPBE single point on a slab, with a search for lower electronic states, 2 runs (76 to 78 atoms): 78 to 103 s each on 16 vCPUs (AMD EPYC, Intel Xeon).", "rev-vdW-DF2 force constants of an adsorbate by finite differences in the DFT code (78 atoms): 1,007 s on 16 vCPUs (Intel Xeon)."]}